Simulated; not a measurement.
{"formula": "SrAg5Se4", "space_group": "Immm", "property": "Bader charges", "method": {"name": "r²SCAN, with Bader's analysis of the density", "program": "our DFT code", "known_error": "In our tests on over 100 crystals, our DFT code's and VASP's mean charges of an element differed by 0.01 e in the median, and by about 0.3 e at most, in perchlorates, where our DFT code's match a calculation with all the electrons."}, "notes": ["Sites are numbered by element in the order of the structure's list, and are given only where an element's atoms differ by 0.05 e or more.", "A Bader charge is not an oxidation state: in a salt it's usually smaller, and in an alloy it also counts how the atoms share the space.", "Our own script averages the atoms' charges, and gives any maximum of the density on a bond between two like atoms of a non-metal or metalloid to those atoms.", "Electrons between the atoms, as in an electride, count as an atom's unless the density has a maximum there."], "values": {"mean_charges_e": {"Ag": 0.32, "Sr": 1.48, "Se": -0.77}, "charges_of_unlike_sites_e": {"Ag1": 0.42, "Ag2": 0.3, "Se1": -0.83, "Se2": -0.71}, "mean_basin_volumes_Å3": {"Ag": 22.1, "Sr": 18.7, "Se": 28.1}}, "structure": {"cell": {"a": 4.237, "b": 7.877, "c": 14.479}, "sites": [["Ag", "2a", 0, 0, 0], ["Ag", "8l", 0, 0.2134, 0.3208], ["Sr", "2d", 0.5, 0, 0.5], ["Se", "4h", 0, 0.2836, 0.5], ["Se", "4j", 0.5, 0, 0.2814]], "relaxed_in": "r²SCAN", "starting_structure": "a calculated one from the Alexandria database"}, "ground_state": {"method": "r²SCAN", "program": "our DFT code", "energy_above_hull_meV_per_atom": 68, "magnetic_order": "none"}, "run_times": {"this_property": ["Our DFT code, r²SCAN single point with Bader charges (10 atoms, 384 k-points): 49 s on 4 vCPUs (AMD EPYC)."]}}